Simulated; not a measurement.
{"formula": "Ba2Zn2SnAs4", "space_group": "C2/m", "property": "relaxed structure and formation energy", "method": {"name": "r²SCAN+rVV10", "program": "dft"}, "notes": ["A learned potential took the relaxation's first steps, and DFT finished it. No distortion of lower symmetry was looked for, except any that an order of spins or orbitals brings, so the crystal may be unstable against one.", "The values with spin–orbit coupling rest on a further run, with no atom moved. All the others leave it out.", "The hull is built from a list of measured and predicted phases of these elements, in the same method. Most of those were relaxed by a learned potential and then loosely by DFT, which in a few left the potential's cell as it was.", "A label such as As1 counts that element's sites, in the structure's order.", "Our list of phases has no other structure of this formula, so none was compared."], "caution": "Some of these results are doubtful; see the notes after them.", "values": {"formation_energy_eV_per_atom": -0.748, "energy_above_hull_meV_per_atom": 78, "cohesive_energy_eV_per_atom": 3.36, "band_gap_eV": 0.0, "states_at_fermi_level_per_eV_per_atom": 0.05, "unenhanced_sommerfeld_coefficient_mJ_per_K2_per_mol_of_atoms": 0.11, "density_g_per_cm3": 6.0, "volume_Å3_per_atom": 25.35, "magnetic_order": "none", "formation_energy_with_spin_orbit_eV_per_atom": -0.747, "band_gap_with_spin_orbit_eV": 0.0, "states_at_fermi_level_with_spin_orbit_per_eV_per_atom": 0.05, "dimensions_of_bonding": 3, "is_polar": false, "nearest_neighbours_Å": {"Zn–As": 2.52, "Sn–As": 3.04, "Ba–As": 3.3}, "neighbours": {"Ba": "7 As at 3.30 to 3.47 Å and 3 Zn (2 at 3.37 and 1 at 3.44 Å) [1 more As at 3.70 Å]", "Zn": "4 As (2 at 2.52, 1 at 2.55 and 1 at 2.70 Å) [ZnAs₄, with angles of 96, 110, 120 and 123°]", "Sn": "6 As at 3.04 Å [SnAs₆ octahedron, angles 86 to 94°]", "As1": "3 Zn (2 at 2.52 and 1 at 2.70 Å), 1 Sn at 3.04 Å and 3 Ba (1 at 3.30 and 2 at 3.33 Å)", "As2": "1 Zn at 2.55 Å, 1 As at 2.65 Å (Zn–As–As 114°), 2 Sn at 3.04 Å and 4 Ba (2 at 3.34 and 2 at 3.47 Å)"}, "shortest_distances_of_other_pairs_Å": {"Zn–Zn": 3.48, "Zn–Sn": 3.55, "Ba–Sn": 3.77}, "lowest_mixture_of_other_formulas": [{"formula": "BaZn2As2", "space_group": "Pnma", "share_of_atoms": 0.472, "formation_energy_eV_per_atom": -0.846, "structure_is_from": "the Materials Project"}, {"formula": "Ba3Sn2As4", "space_group": "P2_1/c", "share_of_atoms": 0.35, "formation_energy_eV_per_atom": -1.022, "structure_is_from": "the Materials Project"}, {"formula": "ZnSnAs2", "space_group": "I-42d", "share_of_atoms": 0.133, "formation_energy_eV_per_atom": -0.249, "structure_is_from": "the Materials Project"}, {"formula": "BaAs3", "space_group": "C2/m", "share_of_atoms": 0.044, "formation_energy_eV_per_atom": -0.795, "structure_is_from": "the Materials Project"}], "energy_above_that_mixture_meV_per_atom": 78}, "structure": {"cell": {"a": 16.375, "b": 4.425, "c": 6.792, "beta": 112.01}, "sites": [["Ba", "4i", 0.145, 0, 0.5822], ["Zn", "4i", 0.3356, 0, 0.0285], ["Sn", "2a", 0, 0, 0], ["As", "4i", 0.1999, 0, 0.1624], ["As", "4i", 0.4937, 0, 0.3001]], "relaxed_in": "r²SCAN+rVV10", "before_relaxation": {"source": "a calculated one from the Alexandria database", "space_group": "C2/m", "cell": {"a": 16.638, "b": 4.492, "c": 6.864, "beta": 111.99}, "sites": [["Ba", "4i", 0.1446, 0, 0.5835], ["Zn", "4i", 0.3362, 0, 0.0284], ["Sn", "2a", 0, 0, 0], ["As", "4i", 0.1999, 0, 0.1628], ["As", "4i", 0.494, 0, 0.3011]]}}, "notes_on_the_results": {"notes": ["The states at the Fermi level are averaged over about 0.1 eV. Its bands overlap so little that this average may be what gives it most of them, so they and the Sommerfeld coefficient are only rough.", "Through its 7 As, Ba shares faces with 3 Ba and 1 Sn, edges with 4 Ba, 3 Zn and 1 Sn, and corners with 7 Zn and 6 Sn. Through its 4 As, Zn shares edges with 3 Ba, 2 Zn and 2 Sn, and corners with 7 Ba, 2 Zn (Zn–As–Zn 123°) and 1 Sn. Through its 6 As, Sn shares faces with 2 Ba, edges with 2 Ba, 4 Zn and 2 Sn, and corners with 12 Ba and 2 Zn.", "The formation energy is relative to bcc Ba, hcp Zn, grey Sn and grey As.", "No moments survive from a start with parallel spins.", "It has no gap, as the valence and conduction bands overlap, by at least 0.12 eV.", "With spin–orbit coupling it has no gap, as the valence and conduction bands overlap by at least 0.09 eV. Without it there is none, as they overlap by at least 0.12 eV. The two overlaps come from different k-points, so a change in them needn't all be the coupling's.", "Its bands, in r²SCAN+rVV10, touch or overlap only slightly, and that functional can close a real gap."], "on_the_method": {"known_error": "On compounds with a large volume per atom in our tests, it missed measured formation enthalpies by 0.06 eV per atom and volumes by 1.7% on average. Its competing phases and elements may have used any of our builds. Put on one zero, their energies agreed within 0.13 meV per atom in nine of ten, but about one magnetic run in fifty ended in another state."}}, "run_times": {"relaxation_and_ground_state": ["The learned potential PET-MAD, first guess at the structure, which DFT may not use (9 atoms): 11 s on 4 vCPUs (AMD EPYC).", "r²SCAN+rVV10 single point, 2 runs (9 atoms): 15 s (160 k-points, light settings) and 16 s (48 k-points, spin-polarised) on 4 vCPUs (Intel Xeon).", "r²SCAN+rVV10 single point, 3 runs (9 atoms): from 8 s (160 k-points, spin-polarised, light settings) to 12 s (432 k-points) on 16 vCPUs (AMD EPYC), summing to 29 s.", "r²SCAN+rVV10 relaxation (9 atoms, 96 k-points, 6 steps): 14 s on 16 vCPUs (AMD EPYC).", "r²SCAN+rVV10 single point with band energies, 3 runs (9 atoms, 243 k-points): from 12 s (bands at 30 k-points) to 18 s (bands at 282 k-points) on 16 vCPUs, summing to 42 s.", "r²SCAN+rVV10 single point with density of states (9 atoms, 135 k-points, 1,080-point k-mesh for the density of states): 22 s on 16 vCPUs (AMD EPYC).", "r²SCAN+rVV10+SOC single point with density of states (9 atoms, 135 k-points, 1,080-point k-mesh for the density of states): 3.3 min on 16 vCPUs (AMD EPYC).", "r²SCAN+rVV10+SOC single point with band energies (9 atoms, 135 k-points, bands at 12 k-points): 17 s on 16 vCPUs (AMD EPYC).", "Together these used 89 vCPU-minutes."]}}